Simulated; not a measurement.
{"formula": "La4Ir7Ge6", "space_group": "Im-3m", "property": "optical response and colour of a metal", "method": {"name": "r²SCAN", "program": "dft", "known_error": "In our tests on 21 metals, its reflectance near 633 nm missed the measured one by 4 percentage points in the median, but by 19 to 28 in copper, TiN and AuAl₂, and in an earlier test by 38 in VN."}, "notes": ["The spectrum is that of independent particles, without local fields or spin–orbit coupling. The free electrons' damping isn't calculated, but taken as 0.1 eV. The transitions between bands are smeared by 0.1 eV, and their lifetimes, which would smooth peaks and dips, are left out.", "A reflectance is a flat surface's at normal incidence, and the colour is that of its mirror reflection in daylight. They and ε are means over polarisations. The film is free-standing and has that mean ε, and the sunlight is AM1.5G. The sphere is far smaller than the wavelength, and a value for a range is a mean over photon energy.", "r²SCAN misplaces the f levels of La, so the transitions from or to them are unreliable.", "The lowest plasmon is taken as the first energy at which ε₁ rises through zero with an ε₂ under 2, or under 5 if that zero is sharp. The strongest peak of energy loss can lie far higher. Over 8 eV ε₁ often grazes zero, so the plasmon can be many eV wide, and another zero could have counted. Its energy hasn't been tested against measurement."], "structure": {"cell": {"a": 8.613}, "sites": [["La", "8c", 0.25, 0.25, 0.25], ["Ir", "2a", 0, 0, 0], ["Ir", "12d", 0.25, 0, 0.5], ["Ge", "12e", 0.3302, 0, 0]], "relaxed_in": "r²SCAN", "starting_structure": "a calculated one from the Alexandria database"}, "values": {"unscreened_plasma_energy_of_free_electrons_eV": 2.5, "lowest_plasmon_eV": 15.15, "interband_onset_eV": null, "reflectance_percent": {"450 nm": 50, "550 nm": 53, "633 nm": 52, "650 nm": 51}, "permittivity_at_633_nm": {"ε1": 18, "ε2": 24}, "interband_ε2": {"0.5 eV": 25, "0.75 eV": 34, "1 eV": 10, "1.25 eV": 9.8, "1.5 eV": 12, "2 eV": 25, "3 eV": 20, "5 eV": 13}, "colour_CIELAB": {"L*": 78, "a*": -1, "b*": 2, "C*": 2}, "sunlight_absorbed_by_an_opaque_piece_percent": 51, "daylight_through_a_10_nm_film_percent": 17, "absorption_of_a_small_sphere_in_water_um2_per_um3": {"400 to 700 nm": 9.3, "700 to 1350 nm": 3.3}, "mean_interband_ε2_from_800_to_2500_nm": 17}, "ground_state": {"method": "r²SCAN", "program": "dft", "energy_above_hull_meV_per_atom": 77, "magnetic_order": "none"}, "notes_on_the_results": {"notes": ["The mean ε₁ first rises through zero at 0.44 eV, but with an ε₂ of 33 that is too damped to count as a plasmon. The lowest zero that is sharp, or has little loss, is the plasmon at 15.15 eV.", "Up to 8 eV, the mean ε₂ of the transitions between bands has local peaks of 34 at 0.7 eV and 26 at 2.1 eV. It is already over 1 at 0.3 eV, the lowest energy that is looked at, so no onset is given. A clear window, in which it stays under 1 just above the plasmon, is looked for only where the plasmon lies under 5 eV.", "Between 0.5 and 5 eV, a small sphere of it in water absorbs with its most prominent peak at 0.95 eV, where its cross-section for each volume is 6.1 μm² per μm³ and ε is 3.2 + 13i. By 5 eV that cross-section has risen further, to 38. The sphere's plasmon needs ε₁ near −3.5 and a small ε₂."]}, "run_times": {"this_property": ["r²SCAN single point with independent-particle optics (17 atoms, 6×6×6 k-mesh, 301 bands, k·p interpolation between the k-points): 92 s on 4 vCPUs (AMD EPYC)."]}}